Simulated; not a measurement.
{"material": "amorphous SiO₂/largely crystalline HfO₂ with an oxide layer of 50% Ca and 50% Pr", "family": "dipole layers between amorphous silica and largely crystalline hafnia", "design": {"dopant": "Pr", "codopant": "Ca", "share": 50}, "added_cations_1e14_per_cm2": {"Ca": 3.63, "Pr": 3.63}, "method": "Learned potentials made this structure. NEP89 quenched the two films, and PET-MAD relaxed them, and then, with every mass set to 25 u, melted the middle of the stack at 5000 K, held it at 3200 K for 4.5 ps, cooled it to 1400 K in 9 ps and then to 100 K, and relaxed it. r²SCAN in our DFT code at 500 eV (PAW, Γ point, dipole correction) then relaxed it for up to 12 steps, towards 0.12 eV/Å. Atoms tagged 0 stayed where the potentials put them, and those tagged 2 moved as one body. The undoped stacks' and crystalline oxides' values were calculated beforehand in our DFT code, with the same PAW files. A threshold shift is the vacuum step of a blank, which is the same stack with a layer of HfO₂, less this stack's. The learned potential is poor for open 4f shells, so it melted La in place of Pr, and only the DFT relaxation tells the two apart. There Pr is trivalent, with its 4f electrons held in the core, so their levels are left out of the gap.", "check_against_measurements": "This method missed its check: for six elements, differences between mean shifts were 0.32 V off, where 0.25 was allowed and predicting no change gives 0.44. That supports a large change's direction, and not its size. The other quantities are unchecked. No measured shift was compared for Ca. No measured shift was compared for Pr.", "limits": "There is no silicon channel, gate metal or fixed charge, and the layer was put at the interface by hand. The potentials have no explicit long-range electrostatics. PET-MAD's energies favour large dipoles more than r²SCAN's do, so it probably exaggerates differences between layers. The slab's free faces can set its gap. The melt's height is fixed by an assumed volume for each oxide, which the added thickness mostly repeats.", "note": "This is one small glass. Its step scatters from glass to glass by 0.6 to 1.2 V, depending on the layer, so only the mean of many is a prediction. A state's shares are as our DFT code divides it among the atoms, and another division would give other shares.", "caution": "Some of these results are doubtful; see the notes after them.", "zero_of_the_shifts": "The blank only adds HfO₂ to HfO₂, which should shift nothing, yet its vacuum step lies 0.26 ± 0.05 V from that of the stack with no layer, for an unknown cause. So the zero of these shifts is unsure by about that much, and those from the blank were mostly more negative than the measured ones.", "threshold_shift_of_all_cells_V": {"mean": -0.807, "standard_error": 0.086, "cells": 125, "mean_from_the_stack_with_no_layer": -0.549}, "r2SCAN": {"vacuum_step_hafnia_less_silica_eV": -1.434, "slab_gap_eV": 3.787, "highest_filled_state_shares": {"O": 0.94, "Si": 0.04, "Hf": 0.0, "Pr": 0.0, "Ca": 0.01}, "lowest_empty_state_shares": {"O": 0.43, "Si": 0.0, "Hf": 0.55, "Pr": 0.01, "Ca": 0.01}, "threshold_shift_V": 0.139, "largest_force_left_eV_per_angstrom": 0.098, "dopants": {"Ca": {"effective_coordination_number": 4.68, "oxygen_bond_angstrom": 2.338, "share_of_its_oxygens_on_Si": 0.74, "share_of_its_oxygens_on_Hf": 0.26}, "Pr": {"effective_coordination_number": 5.36, "oxygen_bond_angstrom": 2.418, "share_of_its_oxygens_on_Si": 0.37, "share_of_its_oxygens_on_Hf": 0.63}}, "Si_O_Si_bridges": 42, "oxygens_on_one_Si": 12, "O_O_bonds": 0}, "structure_from_the_learned_potentials": {"cell_angstrom": [10.5, 10.5, 29.0], "elements": "O O Si O O O O Si O O O Si O O O Si O Si Si O O O O O O O Si O Si Si O O O Si O O Si O Si O Si O O O O Si O O Si O Si O O O O Si O O Si O O Si Si O O Si Si O Si Si O O O O Hf O O O O O O O O O Hf Hf O Hf Hf O O Hf O Hf O O O Hf O Hf Hf O O O O O O Hf Hf O O O Hf Hf O O Hf O Hf O O Hf O O O Hf O O O O Hf Hf O Hf O O O Hf O O O O Hf Hf Pr O O O Pr O Pr O Ca O Ca Ca O O O Pr Ca O", "tags": "100010011000011001001011001001101010111110011001111100111000010011110011221211122212221211122112112121212221221112121211222212211112221121112121111111111111111111", "positions_angstrom": [[6.376, 8.345, 9.884], [10.329, 9.98, 5.441], [3.38, 1.358, 6.144], [6.757, 5.049, 8.338], [0.709, 9.261, 9.906], [6.169, 8.656, 5.64], [4.841, 9.188, 7.823], [3.732, 8.596, 11.716], [2.259, 8.215, 12.164], [3.032, 5.545, 5.216], [8.821, 7.913, 5.517], [7.364, 7.682, 6.184], [7.902, 3.769, 6.369], [8.857, 7.202, 10.068], [1.852, 4.235, 12.075], [0.332, 0.782, 6.259], [10.494, 8.426, 7.549], [3.803, 2.28, 9.181], [10.331, 9.633, 8.638], [9.469, 2.91, 8.365], [8.56, 4.583, 10.455], [4.723, 3.605, 8.965], [4.712, 6.508, 8.676], [4.618, 1.23, 10.102], [10.488, 4.592, 6.661], [1.016, 7.548, 5.25], [9.166, 3.139, 9.95], [3.54, 8.05, 5.878], [9.413, 3.357, 6.804], [5.905, 6.322, 12.119], [1.641, 1.573, 12.239], [0.295, 0.471, 7.862], [10.475, 2.829, 10.8], [10.304, 8.426, 5.919], [8.587, 5.994, 17.877], [1.853, 0.997, 5.823], [4.85, 0.942, 11.684], [5.047, 7.712, 12.207], [0.86, 5.147, 13.056], [8.103, 2.012, 10.486], [1.51, 2.836, 11.245], [9.912, 2.078, 5.937], [6.963, 6.157, 5.88], [5.6, 5.369, 10.815], [0.918, 5.036, 9.16], [3.625, 4.202, 5.982], [1.872, 6.428, 7.381], [4.011, 10.127, 12.125], [7.896, 8.268, 9.264], [3.731, 8.392, 10.07], [5.39, 5.081, 9.222], [2.458, 2.688, 9.948], [3.558, 1.579, 7.751], [3.666, 2.724, 5.292], [4.454, 2.16, 12.637], [4.964, 8.108, 9.05], [0.227, 4.154, 14.117], [4.324, 0.111, 5.677], [2.386, 6.914, 5.897], [5.187, 4.408, 6.349], [7.48, 7.823, 7.783], [8.835, 5.995, 11.19], [4.714, 9.126, 6.222], [2.556, 3.998, 7.205], [7.938, 8.786, 18.171], [8.111, 1.914, 14.726], [7.9, 1.185, 11.872], [10.126, 8.438, 13.475], [6.7, 4.818, 6.726], [1.29, 4.928, 7.617], [10.265, 5.922, 11.993], [8.739, 9.641, 9.111], [6.333, 5.609, 23.72], [1.083, 8.363, 21.96], [2.422, 2.917, 18.13], [1.075, 5.636, 21.768], [4.214, 3.689, 15.263], [1.216, 4.567, 17.862], [6.427, 4.202, 20.029], [4.587, 8.365, 21.948], [4.586, 0.39, 21.763], [6.334, 0.359, 23.716], [6.357, 6.696, 19.494], [2.831, 5.611, 23.714], [9.836, 9.483, 22.257], [8.082, 1.646, 23.352], [2.809, 4.709, 20.06], [8.082, 6.895, 23.35], [1.043, 0.139, 19.62], [1.376, 9.971, 17.728], [6.281, 7.581, 15.886], [4.583, 1.648, 23.346], [4.582, 3.114, 21.957], [4.694, 0.094, 19.548], [1.768, 6.243, 13.876], [9.833, 8.048, 23.784], [4.36, 3.696, 18.187], [8.034, 10.446, 19.366], [6.331, 8.05, 23.772], [4.708, 5.231, 19.409], [4.583, 6.9, 23.341], [4.536, 6.397, 17.788], [6.331, 2.8, 23.781], [0.043, 6.743, 16.017], [1.079, 3.111, 21.957], [9.83, 5.606, 23.72], [8.089, 8.36, 21.959], [1.026, 7.975, 14.757], [9.828, 4.23, 22.25], [9.83, 2.798, 23.777], [6.304, 9.488, 20.153], [9.767, 4.593, 20.106], [9.647, 7.684, 17.538], [2.83, 4.231, 22.25], [9.643, 1.847, 15.213], [2.836, 8.05, 23.771], [3.091, 9.941, 16.549], [9.836, 0.358, 23.729], [0.035, 0.522, 16.447], [0.441, 7.287, 18.978], [2.831, 2.799, 23.777], [2.836, 9.483, 22.246], [8.089, 0.384, 21.772], [4.584, 5.635, 21.764], [6.42, 1.122, 18.8], [1.081, 1.647, 23.349], [2.838, 0.359, 23.714], [3.639, 1.142, 18.139], [4.665, 9.304, 17.896], [4.1, 0.743, 15.493], [7.91, 5.468, 19.695], [6.333, 4.232, 22.251], [8.08, 3.107, 21.957], [1.08, 6.897, 23.348], [9.466, 0.804, 18.158], [9.681, 9.182, 16.057], [8.081, 5.634, 21.768], [0.956, 5.511, 19.589], [1.373, 2.049, 19.506], [2.839, 9.811, 20.138], [1.079, 0.388, 21.768], [9.823, 9.714, 20.176], [6.34, 9.483, 22.246], [6.048, 7.873, 17.79], [2.597, 2.164, 14.293], [7.897, 2.303, 13.112], [7.327, 3.126, 15.471], [5.497, 5.59, 13.471], [8.073, 8.993, 14.162], [8.878, 0.006, 12.321], [4.191, 6.098, 15.387], [7.366, 0.509, 15.044], [1.416, 7.083, 9.985], [2.931, 8.097, 15.733], [10.113, 4.364, 16.174], [0.616, 9.996, 12.033], [6.413, 0.529, 11.862], [1.495, 10.186, 15.085], [7.568, 6.48, 12.159], [5.556, 2.113, 16.774], [5.889, 3.486, 13.618], [1.496, 2.112, 16.546]]}, "structure_after_r2SCAN": {"cell_angstrom": [10.5, 10.5, 29.0], "elements": "O O Si O O O O Si O O O Si O O O Si O Si Si O O O O O O O Si O Si Si O O O Si O O Si O Si O Si O O O O Si O O Si O Si O O O O Si O O Si O O Si Si O O Si Si O Si Si O O O O Hf O O O O O O O O O Hf Hf O Hf Hf O O Hf O Hf O O O Hf O Hf Hf O O O O O O Hf Hf O O O Hf Hf O O Hf O Hf O O Hf O O O Hf O O O O Hf Hf O Hf O O O Hf O O O O Hf Hf Pr O O O Pr O Pr O Ca O Ca Ca O O O Pr Ca O", "tags": "100010011000011001001011001001101010111110011001111100111000010011110011221211122212221211122112112121212221221112121211222212211112221121112121111111111111111111", "positions_angstrom": [[6.373, 8.321, 9.882], [10.329, 9.98, 5.441], [3.38, 1.358, 6.144], [6.757, 5.049, 8.338], [0.726, 9.239, 9.888], [6.169, 8.656, 5.64], [4.841, 9.188, 7.823], [3.753, 8.526, 11.736], [2.292, 8.144, 12.245], [3.032, 5.545, 5.216], [8.821, 7.913, 5.517], [7.364, 7.682, 6.184], [7.902, 3.769, 6.369], [8.848, 7.146, 10.031], [1.92, 4.083, 11.936], [0.332, 0.782, 6.259], [10.494, 8.426, 7.549], [3.832, 2.259, 9.161], [10.331, 9.633, 8.638], [9.469, 2.91, 8.365], [8.504, 4.511, 10.448], [4.723, 3.605, 8.965], [4.71, 6.507, 8.614], [4.657, 1.174, 10.024], [10.488, 4.592, 6.661], [1.016, 7.548, 5.25], [9.141, 3.083, 9.94], [3.54, 8.05, 5.878], [9.413, 3.357, 6.804], [5.93, 6.267, 12.088], [1.672, 1.431, 12.082], [0.295, 0.471, 7.862], [10.455, 2.768, 10.774], [10.304, 8.426, 5.919], [8.698, 5.622, 17.549], [1.853, 0.997, 5.823], [4.896, 0.852, 11.59], [5.082, 7.659, 12.228], [0.89, 4.943, 12.891], [8.102, 1.917, 10.428], [1.51, 2.71, 11.131], [9.912, 2.078, 5.937], [6.963, 6.157, 5.88], [5.596, 5.383, 10.762], [0.917, 5.024, 9.154], [3.625, 4.202, 5.982], [1.872, 6.428, 7.381], [4.028, 10.07, 12.072], [7.896, 8.249, 9.262], [3.731, 8.312, 10.092], [5.376, 5.086, 9.182], [2.428, 2.604, 9.826], [3.558, 1.579, 7.751], [3.666, 2.724, 5.292], [4.533, 2.096, 12.51], [4.961, 8.092, 9.041], [0.201, 3.945, 13.9], [4.324, 0.111, 5.677], [2.386, 6.914, 5.897], [5.187, 4.408, 6.349], [7.48, 7.823, 7.783], [8.849, 5.931, 11.142], [4.714, 9.126, 6.222], [2.556, 3.998, 7.205], [7.964, 8.399, 17.831], [8.158, 1.738, 14.633], [7.914, 1.055, 11.793], [10.103, 8.191, 13.206], [6.7, 4.818, 6.726], [1.29, 4.928, 7.617], [10.308, 5.781, 11.869], [8.742, 9.623, 9.124], [6.332, 5.065, 23.336], [1.082, 7.819, 21.576], [2.486, 2.525, 17.861], [1.073, 5.091, 21.384], [4.244, 3.44, 15.093], [1.202, 4.103, 17.497], [6.447, 3.712, 19.664], [4.586, 7.821, 21.564], [4.584, -0.154, 21.379], [6.332, -0.185, 23.332], [6.433, 6.213, 19.165], [2.829, 5.066, 23.33], [9.834, 8.939, 21.873], [8.08, 1.102, 22.969], [2.801, 4.186, 19.675], [8.081, 6.351, 22.966], [1.03, -0.334, 19.264], [1.375, 9.53, 17.378], [6.312, 7.254, 15.667], [4.582, 1.104, 22.963], [4.58, 2.57, 21.574], [4.701, -0.352, 19.196], [1.856, 5.99, 13.683], [9.832, 7.504, 23.401], [4.432, 3.292, 17.88], [8.061, 10.015, 19.052], [6.33, 7.506, 23.388], [4.734, 4.801, 19.096], [4.581, 6.356, 22.958], [4.5, 6.062, 17.564], [6.329, 2.256, 23.397], [0.081, 6.506, 15.703], [1.078, 2.567, 21.573], [9.829, 5.062, 23.336], [8.088, 7.816, 21.576], [1.088, 7.764, 14.405], [9.827, 3.686, 21.866], [9.828, 2.254, 23.394], [6.289, 8.97, 19.752], [9.782, 4.077, 19.73], [9.723, 7.358, 17.255], [2.828, 3.687, 21.866], [9.698, 1.652, 15.071], [2.835, 7.506, 23.387], [3.111, 9.691, 16.226], [9.835, -0.186, 23.345], [0.065, 0.199, 16.171], [0.528, 6.844, 18.655], [2.829, 2.255, 23.393], [2.835, 8.938, 21.862], [8.087, -0.16, 21.388], [4.583, 5.091, 21.381], [6.454, 0.688, 18.516], [1.08, 1.102, 22.965], [2.836, -0.186, 23.33], [3.71, 0.758, 17.825], [4.667, 8.94, 17.52], [4.183, 0.441, 15.158], [7.943, 4.952, 19.313], [6.332, 3.687, 21.868], [8.078, 2.563, 21.573], [1.078, 6.353, 22.965], [9.565, 0.406, 17.951], [9.642, 8.924, 15.777], [8.079, 5.09, 21.384], [0.954, 5.041, 19.216], [1.461, 1.562, 19.185], [2.843, 9.32, 19.762], [1.077, -0.156, 21.384], [9.829, 9.158, 19.806], [6.338, 8.939, 21.862], [6.06, 7.511, 17.561], [2.689, 1.956, 14.104], [7.918, 2.162, 13.037], [7.418, 2.955, 15.421], [5.524, 5.451, 13.379], [8.049, 8.764, 14.001], [8.877, -0.128, 12.253], [4.135, 5.854, 15.208], [7.374, 0.355, 14.945], [1.389, 7.048, 9.969], [2.962, 7.867, 15.422], [9.96, 4.176, 15.914], [0.609, 9.926, 12.024], [6.439, 0.385, 11.753], [1.48, 9.928, 14.729], [7.593, 6.445, 12.134], [5.609, 1.715, 16.504], [5.957, 3.367, 13.55], [1.663, 1.612, 16.282]]}, "notes_on_the_results": {"known_limit": "Where our DFT code holds a lanthanide's 4f shell in the core, it uses pslibrary's PAW files with an added f projector. That projector was set by agreement with VASP, so a repeat in VASP isn't wholly independent. "}, "run_times": ["melt and quench of 2 cells with the learned potential PET-MAD, 64 runs (162 atoms): 2,072 to 5,404 s each on 4 vCPUs (AMD EPYC, Intel Xeon).", "r²SCAN relaxation in our DFT code, 126 runs (162 atoms): 146 to 1,388 s each on 16 vCPUs (AMD EPYC, Intel Xeon).", "HSE06 single point in our DFT code, 4 runs (162 atoms): 453 to 1,267 s each on 16 vCPUs (AMD EPYC, Intel Xeon)."]}